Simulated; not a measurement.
{"material": "amorphous Al₀.₈Ca₀.₂O₁.₀₂N₀.₂₅ on monolayer MoS₂", "family": "amorphous insulators on monolayer channels", "design": {"channel": "MoS2", "host": "Al", "guest": "Ca", "share": 0.2, "nitrogen": 0.2}, "what": "one periodic stack of amorphous Al₀.₈Ca₀.₂O₁.₀₂N₀.₂₅ and monolayer MoS₂, with two interfaces", "formula": "Al48Ca12Mo12H8N16O64S24", "method": "A stack is periodic, with one perfect trigonal prismatic sheet of 12 formula units between the two faces of a film of the insulator. The film was melted and quenched alone by the learned potential PET-MAD, with every mass set to 25 u, and four hydrogens on each face, which extra anions balance (two H₂O in an oxide). Restraints kept it within 21 Å, the anions apart, and each hydrogen on an anion near its face. That potential, with D3's dispersion, laid the sheet on the film and set the stack's height. Then r²SCAN+rVV10 relaxed its atoms for up to about eight steps at Γ, and r²SCAN at one other k-point lined up the sheet and the film's middle by the potentials at their atoms. The insulator's edges are medians over 6 cells of the glass alone, which PET-MAD quenched and r²SCAN relaxed. They are from PBE0 with 1/ε∞ of exact exchange, in one snapshot of PET-MAD's zero-point and 300 K vibrations. The sheet is cut from the 2H crystal, as r²SCAN+rVV10 relaxes that. Its edges are the free sheet's in HSE06, each moved as spin–orbit coupling moves r²SCAN's. The code is our DFT code, but for the crystal, the spin–orbit shifts and the glass's ε∞, which are VASP's.", "check_against_measurements": {"summary": "This method failed its check, against 20 barriers for holes by photoemission on MoS₂ and WS₂ of one or more layers. A change of insulator was 1.31 eV off (root mean square), where 0.5 was allowed and predicting no change gives 1.28. The values were 1.0 eV off, and the worst, one each of TiO₂ and ZnO, 2.5 eV. Three changes of channel on silica were 0.95 eV off, against 0.57. Six conduction edges by internal photoemission were from 0.4 eV too low to 1.4 eV too high. These figures are from before hydrogen was tethered to the anions in the melt. The channel's gap, which the barrier for electrons subtracts, is unchecked, as are the density, the permittivity and the bonds.", "properties": {}}, "caveats": ["The barriers rest on the dipoles of the film's faces, which the potential and the assumed amount of hydrogen set, and the standard errors leave that out. The potential feels no long-range field, and nothing keeps a film unpolarised. So a stack's barriers are for the film's middle, between faces whose own can differ by 2 eV. An insulator that is grown on a sheet may meet it quite differently, and its screening of the sheet's gap isn't included.", "A stack has a gap if r²SCAN gives it over 0.3 eV at its one k-point. The others are averaged in, and the mean is unsound if they are the majority.", "By our own rule, a cell is partly crystallised if its cations' strongest Bragg peak is over half a perfect crystal's. Glassy ones have 0.15 to 0.4 of it, and some lie between.", "The hybrid's gaps of these glasses can miss those of real films by about 2 eV either way. Silica's is 9.9 eV against a measured 8.9 (Afanas'ev and Stesmans, 2000).", "The quick quench leaves defects in some films, such as molecules of water, or silicon with under four anions."], "against_photoemission": "This very pair wasn't compared. In the check's Al₂O₃ on monolayer MoS₂, the insulator's conduction edge over the channel's valence edge is 0.31 eV above one group's measured value, and the barrier for holes is 0.61 eV below one group's measured value. In the check's Al₂O₃ on multilayer MoS₂, the barrier for holes is within 0.1 eV of the median of 2 series of measurements (whose values span 0.0 eV). Nitrogen moves the valence edge, and this design may miss by another amount.", "this_stack": {"electron_barrier_ev": 2.622, "hole_barrier_ev": 0.936, "r2scan_gap_at_one_k_point_ev": 0.923}, "mean_of_all_stacks": {"electron_barrier_ev": 2.554, "hole_barrier_ev": 1.006, "percent_with_a_gap": 87.5}, "partly_crystallised": false, "strongest_bragg_peak_of_the_cations": 0.141, "closest_pair_across_without_hydrogen": {"atoms": "S–O", "angstrom": 2.82}, "hydrogens_on_no_anion": 0, "oxygens_with_two_or_more_hydrogens": 0, "quench_ps": 14.1, "structure_from_learned_potential": {"lattice_angstrom": [[11.0, 0.0, 0.0], [-5.5, 9.526, 0.0], [0.0, 0.0, 25.296]], "sites_fractional": [["Mo", 0.1773, 0.6971, 0.0657], ["S", 0.844, 0.3632, 0.0035], ["S", 0.8442, 0.3622, 0.1265], ["Mo", 0.3446, 0.0288, 0.0649], ["S", 0.0108, 0.695, 0.0035], ["S", 0.0105, 0.6973, 0.1267], ["Mo", 0.1777, 0.1955, 0.063], ["S", 0.843, 0.86, 0.0027], ["S", 0.8449, 0.864, 0.1261], ["Mo", 0.3446, 0.531, 0.0653], ["S", 0.0104, 0.1984, 0.0027], ["S", 0.0102, 0.1933, 0.124], ["Mo", 0.511, 0.8629, 0.0653], ["S", 0.1785, 0.5322, 0.0042], ["S", 0.1773, 0.5299, 0.1268], ["Mo", 0.5138, 0.3627, 0.0655], ["S", 0.1782, 0.0282, 0.0026], ["S", 0.1766, 0.0311, 0.1245], ["Mo", 0.6784, 0.6957, 0.0654], ["S", 0.348, 0.3651, 0.0037], ["S", 0.3441, 0.3621, 0.1252], ["Mo", 0.8427, 0.027, 0.0634], ["S", 0.5112, 0.6959, 0.0046], ["S", 0.5116, 0.6968, 0.1269], ["Mo", 0.6777, 0.1953, 0.0649], ["S", 0.3434, 0.862, 0.004], ["S", 0.3449, 0.8636, 0.1268], ["Mo", 0.8447, 0.5296, 0.0654], ["S", 0.5114, 0.1953, 0.004], ["S", 0.5115, 0.1946, 0.1267], ["Mo", 0.01, 0.8618, 0.0643], ["S", 0.6787, 0.5295, 0.004], ["S", 0.6793, 0.5299, 0.1271], ["Mo", 0.0108, 0.3639, 0.0648], ["S", 0.6759, 0.0287, 0.0029], ["S", 0.6792, 0.0296, 0.1262], ["Al", 0.8491, 0.2671, 0.3953], ["Al", 0.748, 0.3995, 0.786], ["N", 0.7371, 0.193, 0.7542], ["O", 0.2071, 0.4018, 0.9063], ["Ca", 0.0578, 0.3431, 0.6774], ["O", 0.0469, 0.0994, 0.2635], ["Al", 0.8196, 0.7798, 0.4641], ["O", 0.2161, 0.7796, 0.4023], ["O", 0.5347, 0.1123, 0.6896], ["O", 0.3565, 0.3626, 0.8181], ["Al", 0.4467, 0.0672, 0.6272], ["O", 0.8907, 0.4935, 0.7398], ["O", 0.842, 0.777, 0.7295], ["O", 0.7631, 0.0276, 0.2674], ["Al", 0.7106, 0.6894, 0.7765], ["O", 0.0973, 0.7772, 0.7346], ["Ca", 0.5839, 0.047, 0.4641], ["Al", 0.7364, 0.5396, 0.6297], ["Al", 0.3385, 0.4888, 0.859], ["O", 0.3306, 0.4493, 0.5953], ["N", 0.5081, 0.912, 0.7871], ["Ca", 0.1811, 0.5927, 0.4641], ["Al", 0.9351, 0.1771, 0.2728], ["Al", 0.6816, 0.7955, 0.6371], ["Al", 0.5157, 0.0867, 0.7613], ["O", 0.312, 0.0134, 0.7598], ["O", 0.8688, 0.9041, 0.6278], ["Al", 0.1011, 0.4187, 0.3403], ["O", 0.0262, 0.3982, 0.5862], ["Al", 0.4236, 0.6063, 0.5621], ["O", 0.9123, 0.0825, 0.5362], ["O", 0.4487, 0.8205, 0.4905], ["O", 0.6909, 0.0653, 0.3794], ["O", 0.0393, 0.3166, 0.2271], ["O", 0.0362, 0.6364, 0.527], ["O", 0.0305, 0.4301, 0.4048], ["Al", 0.9477, 0.9606, 0.5653], ["Ca", 0.795, 0.1906, 0.5685], ["Ca", 0.493, 0.5688, 0.3412], ["Al", 0.9884, 0.1895, 0.48], ["O", 0.2699, 0.3975, 0.7173], ["O", 0.1124, 0.217, 0.6196], ["O", 0.2115, 0.3356, 0.3274], ["Al", 0.1887, 0.1121, 0.6242], ["Al", 0.4718, 0.8577, 0.5597], ["Ca", 0.3131, 0.3192, 0.4611], ["N", 0.6768, 0.9085, 0.6885], ["O", 0.6811, 0.5217, 0.7991], ["N", 0.2961, 0.6871, 0.5777], ["O", 0.9483, 0.1031, 0.722], ["Al", 0.8443, 0.2245, 0.814], ["O", 0.7147, 0.3252, 0.3825], ["N", 0.2253, 0.9429, 0.244], ["O", 0.6023, 0.1597, 0.2851], ["Al", 0.3149, 0.7362, 0.3556], ["Al", 0.5384, 0.2772, 0.4088], ["N", 0.4909, 0.8312, 0.8879], ["O", 0.4326, 0.0913, 0.417], ["Al", 0.7057, 0.2677, 0.6901], ["O", 0.2009, 0.788, 0.8368], ["Al", 0.7614, 0.6174, 0.2877], ["O", 0.794, 0.0609, 0.844], ["O", 0.126, 0.009, 0.5677], ["O", 0.6605, 0.389, 0.6683], ["O", 0.816, 0.2203, 0.6555], ["Ca", 0.2127, 0.8729, 0.5488], ["N", 0.2951, 0.5943, 0.8133], ["Al", 0.0601, 0.5718, 0.5928], ["O", 0.778, 0.599, 0.4711], ["Al", 0.2192, 0.9315, 0.6989], ["Al", 0.7964, 0.8933, 0.2939], ["Al", 0.0317, 0.9954, 0.3934], ["Ca", 0.8879, 0.6065, 0.3902], ["Al", 0.5121, 0.7175, 0.4581], ["O", 0.0151, 0.0788, 0.8939], ["O", 0.0288, 0.2859, 0.8199], ["Al", 0.914, 0.972, 0.8427], ["Al", 0.3569, 0.7788, 0.8301], ["O", 0.1438, 0.344, 0.5035], ["Ca", 0.4413, 0.402, 0.6611], ["Al", 0.9249, 0.9382, 0.6964], ["Al", 0.7547, 0.3214, 0.3081], ["O", 0.7002, 0.5023, 0.5608], ["Ca", 0.1715, 0.1953, 0.7675], ["O", 0.422, 0.3267, 0.3797], ["Al", 0.5201, 0.3761, 0.8285], ["O", 0.5697, 0.7769, 0.583], ["O", 0.8794, 0.8009, 0.5315], ["O", 0.5569, 0.3675, 0.8943], ["O", 0.8403, 0.374, 0.838], ["Al", 0.2831, 0.2207, 0.3363], ["O", 0.6356, 0.6187, 0.6446], ["Al", 0.4064, 0.07, 0.2793], ["Al", 0.1557, 0.3507, 0.5726], ["N", 0.5303, 0.0435, 0.5669], ["N", 0.2915, 0.8921, 0.6431], ["Al", 0.9868, 0.6287, 0.6932], ["Al", 0.0718, 0.9537, 0.281], ["Ca", 0.2372, 0.298, 0.2334], ["Al", 0.7831, 0.0889, 0.7062], ["O", 0.2161, 0.588, 0.3176], ["Al", 0.876, 0.6369, 0.5406], ["O", 0.6256, 0.833, 0.3283], ["Ca", 0.0617, 0.5404, 0.8185], ["N", 0.8915, 0.8041, 0.2745], ["N", 0.9276, 0.6257, 0.6221], ["O", 0.8408, 0.2077, 0.4626], ["O", 0.3679, 0.2113, 0.2776], ["Al", 0.6083, 0.0029, 0.3135], ["O", 0.05, 0.9616, 0.8073], ["Al", 0.1538, 0.8841, 0.7954], ["O", 0.117, 0.0135, 0.6852], ["O", 0.3682, 0.179, 0.6297], ["Al", 0.0724, 0.2509, 0.8837], ["O", 0.373, 0.6937, 0.7023], ["O", 0.8896, 0.9851, 0.3555], ["N", 0.6976, 0.8372, 0.4478], ["Al", 0.287, 0.7237, 0.6499], ["Al", 0.6082, 0.4964, 0.5016], ["Al", 0.3534, 0.5575, 0.7508], ["O", 0.5431, 0.6615, 0.7566], ["O", 0.114, 0.5836, 0.6659], ["O", 0.5567, 0.2593, 0.7897], ["O", 0.708, 0.608, 0.3545], ["Al", 0.7261, 0.9243, 0.387], ["O", 0.3963, 0.6667, 0.4015], ["O", 0.7455, 0.8221, 0.8272], ["Al", 0.6358, 0.9044, 0.8367], ["N", 0.1789, 0.0238, 0.3497], ["O", 0.592, 0.5741, 0.2581], ["O", 0.532, 0.3321, 0.473], ["O", 0.0777, 0.1369, 0.4366], ["N", 0.48, 0.562, 0.4986], ["Al", 0.5345, 0.8155, 0.7314], ["N", 0.406, 0.9229, 0.3239], ["O", 0.5065, 0.5895, 0.8859], ["N", 0.9082, 0.2878, 0.322], ["Al", 0.2974, 0.9565, 0.3786], ["O", 0.9677, 0.8351, 0.4249], ["O", 0.8072, 0.4864, 0.285], ["H", 0.2068, 0.8424, 0.2458], ["H", 0.0234, 0.3949, 0.2262], ["H", 0.5924, 0.6027, 0.2222], ["H", 0.2197, 0.9602, 0.2047], ["H", 0.4941, 0.9014, 0.9148], ["H", 0.4891, 0.7498, 0.9082], ["H", 0.5396, 0.5378, 0.9066], ["H", 0.5068, 0.2839, 0.915]]}, "structure_after_r2scan": {"lattice_angstrom": [[11.0, 0.0, 0.0], [-5.5, 9.526, 0.0], [0.0, 0.0, 25.296]], "sites_fractional": [["Mo", 0.1918, 0.7204, 0.0655], ["S", 0.858, 0.3872, 0.0032], ["S", 0.8599, 0.3866, 0.127], ["Mo", 0.359, 0.0542, 0.0651], ["S", 0.0251, 0.7193, 0.0034], ["S", 0.0251, 0.7213, 0.1271], ["Mo", 0.1921, 0.2206, 0.0627], ["S", 0.8568, 0.8839, 0.0025], ["S", 0.8593, 0.8879, 0.1268], ["Mo", 0.3583, 0.554, 0.0652], ["S", 0.0232, 0.2206, 0.0021], ["S", 0.0249, 0.2175, 0.124], ["Mo", 0.5257, 0.8874, 0.0657], ["S", 0.193, 0.5557, 0.0032], ["S", 0.191, 0.5528, 0.127], ["Mo", 0.5264, 0.3869, 0.0655], ["S", 0.1924, 0.0525, 0.0021], ["S", 0.191, 0.056, 0.1252], ["Mo", 0.6926, 0.7198, 0.0658], ["S", 0.362, 0.3894, 0.0029], ["S", 0.3572, 0.3858, 0.1261], ["Mo", 0.8576, 0.0516, 0.0636], ["S", 0.5262, 0.7208, 0.0047], ["S", 0.5253, 0.7201, 0.1275], ["Mo", 0.6924, 0.2201, 0.0654], ["S", 0.3586, 0.887, 0.0039], ["S", 0.3591, 0.8876, 0.1272], ["Mo", 0.8589, 0.5535, 0.0655], ["S", 0.5259, 0.2204, 0.0038], ["S", 0.5257, 0.2197, 0.1274], ["Mo", 0.0244, 0.8867, 0.0644], ["S", 0.6925, 0.5535, 0.0038], ["S", 0.6929, 0.5532, 0.1276], ["Mo", 0.0256, 0.3873, 0.0645], ["S", 0.6902, 0.0531, 0.0029], ["S", 0.694, 0.0539, 0.1268], ["Al", 0.8448, 0.2592, 0.3951], ["Al", 0.7439, 0.3918, 0.7837], ["N", 0.7324, 0.1888, 0.7532], ["O", 0.1974, 0.3947, 0.9074], ["Ca", 0.053, 0.3377, 0.678], ["O", 0.0463, 0.0965, 0.2617], ["Al", 0.8149, 0.7702, 0.4643], ["O", 0.2105, 0.772, 0.4014], ["O", 0.5262, 0.1044, 0.689], ["O", 0.3524, 0.3556, 0.8217], ["Al", 0.4403, 0.0597, 0.6259], ["O", 0.8962, 0.4927, 0.7428], ["O", 0.8386, 0.7726, 0.7297], ["O", 0.7613, 0.0226, 0.2664], ["Al", 0.7058, 0.6833, 0.7757], ["O", 0.0933, 0.7734, 0.7342], ["Ca", 0.5764, 0.0395, 0.4637], ["Al", 0.7323, 0.5347, 0.6308], ["Al", 0.3327, 0.4827, 0.8612], ["O", 0.3257, 0.444, 0.5963], ["N", 0.5022, 0.9059, 0.787], ["Ca", 0.1784, 0.5885, 0.4643], ["Al", 0.9328, 0.1727, 0.2723], ["Al", 0.6765, 0.7895, 0.637], ["Al", 0.5097, 0.0799, 0.7611], ["O", 0.3069, 0.0084, 0.7605], ["O", 0.8646, 0.8981, 0.6284], ["Al", 0.0964, 0.4124, 0.341], ["O", 0.021, 0.3903, 0.5868], ["Al", 0.4187, 0.5995, 0.5622], ["O", 0.9081, 0.0741, 0.5361], ["O", 0.4435, 0.8123, 0.4899], ["O", 0.6872, 0.0577, 0.379], ["O", 0.0397, 0.3174, 0.228], ["O", 0.0298, 0.627, 0.5274], ["O", 0.026, 0.423, 0.4054], ["Al", 0.9426, 0.952, 0.5655], ["Ca", 0.7905, 0.1822, 0.5675], ["Ca", 0.4958, 0.5642, 0.3432], ["Al", 0.9846, 0.1815, 0.48], ["O", 0.2659, 0.3905, 0.7187], ["O", 0.1079, 0.2105, 0.6204], ["O", 0.2073, 0.3297, 0.3281], ["Al", 0.1853, 0.1067, 0.624], ["Al", 0.4671, 0.8509, 0.5592], ["Ca", 0.3091, 0.3131, 0.4613], ["N", 0.6683, 0.9029, 0.6875], ["O", 0.6757, 0.5145, 0.7969], ["N", 0.2919, 0.6811, 0.5775], ["O", 0.9429, 0.0957, 0.7226], ["Al", 0.8373, 0.217, 0.8135], ["O", 0.7104, 0.3178, 0.3823], ["N", 0.2243, 0.9411, 0.2429], ["O", 0.5983, 0.1531, 0.2849], ["Al", 0.3094, 0.7281, 0.3547], ["Al", 0.5345, 0.2709, 0.4088], ["N", 0.4856, 0.8256, 0.8875], ["O", 0.4273, 0.0847, 0.4157], ["Al", 0.6968, 0.2558, 0.6883], ["O", 0.194, 0.7805, 0.8369], ["Al", 0.7606, 0.6112, 0.2873], ["O", 0.7879, 0.0529, 0.8425], ["O", 0.121, 0.0013, 0.5682], ["O", 0.6597, 0.3857, 0.671], ["O", 0.8103, 0.2114, 0.6548], ["Ca", 0.206, 0.8633, 0.5493], ["N", 0.2897, 0.5867, 0.8145], ["Al", 0.0546, 0.5638, 0.5929], ["O", 0.773, 0.5896, 0.4719], ["Al", 0.2162, 0.9271, 0.6992], ["Al", 0.7924, 0.887, 0.2929], ["Al", 0.0272, 0.9867, 0.3934], ["Ca", 0.8876, 0.5985, 0.3917], ["Al", 0.5068, 0.709, 0.4578], ["O", 0.0043, 0.0715, 0.8952], ["O", 0.0223, 0.2799, 0.8202], ["Al", 0.9077, 0.9653, 0.8426], ["Al", 0.3499, 0.7719, 0.8297], ["O", 0.1391, 0.3353, 0.5041], ["Ca", 0.4368, 0.3958, 0.6616], ["Al", 0.9238, 0.9329, 0.6965], ["Al", 0.7515, 0.3149, 0.3076], ["O", 0.6934, 0.4937, 0.5622], ["Ca", 0.1703, 0.1888, 0.7675], ["O", 0.4187, 0.3216, 0.3801], ["Al", 0.5169, 0.3686, 0.8279], ["O", 0.5657, 0.7704, 0.5824], ["O", 0.8742, 0.7922, 0.5319], ["O", 0.5571, 0.3631, 0.8941], ["O", 0.828, 0.3628, 0.839], ["Al", 0.2793, 0.2149, 0.3371], ["O", 0.6306, 0.6127, 0.6455], ["Al", 0.4031, 0.0648, 0.28], ["Al", 0.1511, 0.3438, 0.5732], ["N", 0.5255, 0.0369, 0.5661], ["N", 0.2848, 0.8853, 0.6427], ["Al", 0.9847, 0.6225, 0.6936], ["Al", 0.0683, 0.9492, 0.2801], ["Ca", 0.2382, 0.2988, 0.2357], ["Al", 0.7786, 0.0818, 0.7059], ["O", 0.2069, 0.5807, 0.3167], ["Al", 0.8702, 0.628, 0.542], ["O", 0.6224, 0.8267, 0.3272], ["Ca", 0.0541, 0.5311, 0.8201], ["N", 0.8879, 0.7985, 0.2726], ["N", 0.9232, 0.6192, 0.6224], ["O", 0.8364, 0.199, 0.4623], ["O", 0.3647, 0.2067, 0.2783], ["Al", 0.6029, 0.9954, 0.3133], ["O", 0.0455, 0.9565, 0.8083], ["Al", 0.1479, 0.8774, 0.7955], ["O", 0.1154, 0.0107, 0.6857], ["O", 0.3652, 0.1748, 0.6283], ["Al", 0.0665, 0.2439, 0.8833], ["O", 0.3654, 0.6862, 0.703], ["O", 0.8861, 0.9769, 0.3548], ["N", 0.6921, 0.8257, 0.4464], ["Al", 0.2827, 0.7176, 0.6495], ["Al", 0.6025, 0.4873, 0.5025], ["Al", 0.3477, 0.5515, 0.7515], ["O", 0.5377, 0.6562, 0.7569], ["O", 0.1097, 0.5768, 0.6653], ["O", 0.551, 0.252, 0.7893], ["O", 0.7099, 0.6015, 0.3544], ["Al", 0.7223, 0.9167, 0.3864], ["O", 0.3912, 0.6589, 0.4008], ["O", 0.74, 0.8129, 0.828], ["Al", 0.6297, 0.8956, 0.8357], ["N", 0.1741, 0.0167, 0.3488], ["O", 0.5884, 0.5668, 0.2587], ["O", 0.5278, 0.323, 0.4735], ["O", 0.0738, 0.1292, 0.4363], ["N", 0.4742, 0.5534, 0.4986], ["Al", 0.5277, 0.8095, 0.7309], ["N", 0.4007, 0.9156, 0.3233], ["O", 0.4963, 0.5831, 0.8917], ["N", 0.9044, 0.282, 0.3219], ["Al", 0.2925, 0.9486, 0.3777], ["O", 0.9638, 0.8269, 0.4252], ["O", 0.8037, 0.4784, 0.283], ["H", 0.2048, 0.8402, 0.2426], ["H", 0.0288, 0.3986, 0.2319], ["H", 0.5916, 0.6058, 0.2244], ["H", 0.2208, 0.9651, 0.2043], ["H", 0.4903, 0.8994, 0.913], ["H", 0.4826, 0.7452, 0.909], ["H", 0.5382, 0.5313, 0.9063], ["H", 0.6406, 0.3579, 0.9]]}, "definitions": "The barrier for holes is the channel's valence edge less the insulator's, and that for electrons is the insulator's conduction edge less the channel's. By our own rule, the glass's valence edge passes over one filled level for every 20 anions, which in oxides usually puts it 0.2 to 0.7 eV under the highest, and with nitrogen can put it further. Its conduction edge passes over up to as many empty levels that are spread over fewer than ten atoms.", "run_times": ["r²SCAN and HSE06 on the channel in our DFT code, 2 runs (3 to 12 atoms): 8 to 30 s each on 16 vCPUs (AMD EPYC, Intel Xeon).", "melt, quench and vibrations of the glass with PET-MAD, 6 runs (125 atoms): 1,982 to 4,266 s each on 4 vCPUs (AMD EPYC).", "r²SCAN relaxation of the glass in our DFT code, 6 runs (125 atoms): 83 to 219 s each on 16 vCPUs (AMD EPYC, Intel Xeon).", "levels of the glass in our DFT code, once with HSE06 and twice with dielectric-dependent PBE0, 6 runs (125 atoms): 193 to 330 s each on 16 vCPUs (AMD EPYC, Intel Xeon).", "melt and quench of the film with PET-MAD, 16 runs (148 atoms): 2,238 to 3,817 s each on 4 vCPUs (AMD EPYC).", "relaxation of the sheet on the film with PET-MAD and D3, 16 runs (184 atoms): 375 to 925 s each on 4 vCPUs (AMD EPYC).", "r²SCAN+rVV10 relaxation of the stack in our DFT code, 16 runs (184 atoms): 57 to 142 s each on 16 vCPUs (AMD EPYC, Intel Xeon)."]}